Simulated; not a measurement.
{"formula": "CeRu2Ge2", "space_group": "I4/mmm", "property": "electron–phonon coupling and superconductivity", "method": {"name": "An attempt at harmonic phonons and their coupling to the electrons by linear response in r²SCAN, without spin–orbit coupling, and then at the isotropic Eliashberg equations, with an assumed μ* of 0.13, the conventional value (arXiv:cond-mat/9604124), which we take at the phonons' root mean square energy", "program": "dft", "known_error": "In our tests on 39 superconductors it gave 0.3 to 5.5 times the measured transition temperature, and typically 1.3 times, on 20 its λ was typically 1.5 times the value inferred from experiment, and a few metals that hardly superconduct, or don't, got transitions of up to 12 K, but no crystal in those tests has f electrons among its bands."}, "notes": ["r²SCAN treats the f electrons of Ce as ordinary band electrons, which is wrong where they are nearly localised. Their repulsion, which is left out, makes them heavier, and can break pairs or bind them without phonons, so the real heat capacity and transition may be quite different. Spin–orbit coupling is left out, which may matter with Ce.", "The remaining notes are on the crystal's structure and ground state.", "r²SCAN leaves the 4f electron of trivalent Ce at the Fermi level, which can make an insulator a metal. A partly filled 4f shell has several states in r²SCAN, and a calculation can end in one that is up to 0.1 eV per atom above the lowest.", "r²SCAN can give a metal moments that are too large, or that the real one lacks, and can choose the wrong order."], "caution": "Some of these results are doubtful; see the notes after them.", "values": {"electron_phonon_coupling_lambda": null, "superconducting_temperature_K": null}, "structure": {"cell": {"a": 4.283, "c": 9.952}, "sites": [["Ce", "2a", 0, 0, 0], ["Ru", "4d", 0, 0.5, 0.25], ["Ge", "4e", 0, 0, 0.3662]], "relaxed_in": "r²SCAN", "starting_structure": "a calculated one from the Materials Project"}, "measured": ["The measured Sommerfeld coefficient is 20 mJ/K² per mole of formula units (quoted by Daou et al., arXiv:cond-mat/0508613, 2005).", "A measured coefficient includes the enhancement of the electrons' mass by phonons and by spin fluctuations."], "ground_state": {"method": "r²SCAN", "program": "dft", "energy_above_hull_meV_per_atom": 0, "magnetic_order": "ferromagnetic"}, "notes_on_the_results": {"notes": ["No value is given. The ground state has moments, which a run in PBEsol didn't keep, and this calculation is of the crystal without them.", "The run's numbers follow all the same. They may be far off.", "The DFT code relaxed the crystal again in r²SCAN, where its volume is 1.5% smaller. Linear response gave its harmonic phonons and their coupling to the electrons, on a mesh that stands for a supercell 12 Å wide. The electrons' smearing of 0.4 eV, with which the phonons were calculated, can hide a weak charge-density wave. For the sums over the Fermi surface, the phonons and their coupling were interpolated onto a much denser mesh.", "Coupling: λ = 0.20, with 1.15 states per eV per atom at r²SCAN's Fermi level. The phonons that couple have a logarithmic mean of 13.4 meV and a root mean square of 16.9 meV, so λ⟨ω²⟩ = 58 meV². That product goes inversely as the mass of the atoms that move, so it weighs light atoms most, and compares the strength of scattering only between crystals of like masses. The highest phonon is 36.0 meV.", "Phonons under 12.0 meV give half of λ. By wavevector, the 42% of the zone that couples most strongly gives half. The three lowest of the 15 branches give 46%. By the atoms that move, Ce gives 0.08, Ru gives 0.06 and Ge gives 0.06.", "Transition: the isotropic Eliashberg equations give none down to 0.1 K with an assumed repulsion of μ* = 0.13, or even 0.10.", "The coupling makes the electrons 1 + λ = 1.20 times as heavy, and with that their heat capacity over the temperature is γ = 16.31 mJ/(mol K²) per formula unit. The bands alone give a plasma energy of E = 2.2 eV and a Fermi speed of v = 0.17 × 10⁶ m/s, in the mean over directions. With no isotropic transition, no gap, penetration depth or coherence length is given.", "With an eighth of the points on the mesh for the Fermi surface, λ comes out 3% lower. The density of states on the mesh for the Fermi surface is 4% below the converged one, so λ is probably about as much too low. The figure that is given for the states at the Fermi level is the converged one, and not the mesh's. The phonons' own mesh wasn't refined. At q = (0.5, 0, 0.5) in the reciprocal axes of the cell that is given, where a distortion would double the primitive cell, the phonons are merely interpolated, so an instability there could be missed."]}, "run_times": {"this_property": ["r²SCAN single point, 2 runs (5 atoms): 5 s (128 k-points) and 10 s (972 k-points) on 4 vCPUs (Intel Xeon).", "r²SCAN relaxation (5 atoms, 400 k-points, 5 steps): 11 s on 4 vCPUs (Intel Xeon).", "r²SCAN DFPT electron–phonon coupling with its ground state, Boltzmann resistivity and Eliashberg equations (5 atoms, 432 k-points, 16-point q-mesh, 8,192-point fine k- and q-mesh): 77 min on 16 vCPUs (Intel Xeon).", "Together these used 20 vCPU-hours."]}}